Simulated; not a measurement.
{"formula": "Y2Mg6Zr", "space_group": "P6/mmm", "property": "magnetic moments under pressure", "method": {"name": "r²SCAN, from cells of slightly less and more volume with the shape and atoms relaxed, at 0 K", "program": "dft", "known_error": "In our tests of r²SCAN on three strongly magnetic metals, the net moment's fall with pressure was within 12% of the measured one in two of them, but three times too small in YFe₂, and in 29 crystals whose d ln m/d ln V was 1 or more, another meta-GGA found no magnetic order in half, and typically differed by a factor of two in the rest."}, "caution": "The crystal's structure or ground state is in some doubt; see the notes after the results.", "structure": {"cell": {"a": 8.877, "c": 3.276}, "sites": [["Y", "2c", "1/3", "2/3", 0], ["Mg", "6k", 0.3253, 0, 0.5], ["Zr", "1a", 0, 0, 0]], "relaxed_in": "r²SCAN", "starting_structure": "a calculated one from the Alexandria database"}, "values": {"log_moment_slope_with_log_volume": 3.16, "hydrostatic_bulk_modulus_GPa": 45.5}, "ground_state": {"method": "r²SCAN", "program": "dft", "energy_above_hull_meV_per_atom": 81, "magnetic_order": "ferromagnetic"}, "notes_on_the_results": {"notes": ["With 2% less and more volume (steps of 0.02 in ln V), and the shape and atoms relaxed, in the same magnetic order, the pressure changes by +0.94 and −0.88 GPa, which is a bulk modulus of 45.5 GPa. Each 1% of volume changes a by 0.29% and c by 0.42%.", "The integral of the spin density's size, which is 0.10 μB per atom, changes by −6.43% when squeezed and by +6.23% when stretched, so d ln m/d ln V is 3.16. The net moment changes by +0.002 and −0.005 μB per formula unit.", "The remaining notes are on the crystal's structure and ground state.", "DFT often gives a metal weak moments that the real one lacks, so this one's may not be real."]}, "run_times": {"this_property": ["r²SCAN relaxation in a fixed cell, 5 runs (9 atoms, 540 k-points, spin-polarised): from 20 s (1 step) to 53 s (3 steps) on 16 vCPUs (Intel Xeon), summing to 2.7 min."]}}